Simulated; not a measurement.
{"formula": "Sr2RhTiO6", "space_group": "Fm-3m", "property": "band gap", "method": {"name": "HSE06, without phonons or spin–orbit coupling", "program": "dft", "known_error": "In our tests HSE06 and r²SCAN disagreed on which magnets are half-metals, as on Co₂MnSi and Co₂FeSi, and we have no test of one spin's gap against measurement."}, "notes": ["HSE06 exaggerates a metal's splitting of the spins, and can make a half-metal of one that really has no such gap, or no moments.", "The calculation keeps the crystal's symmetry, so it could miss a gap that needs orbitals or charges to order, or atoms to pair.", "Spin–orbit coupling, which is left out, can open a gap in a partly filled 4d or 5d shell.", "An atomic sphere holds only a third to three quarters of a 4d or 5d ion's spin.", "The remaining notes are on the crystal's structure and ground state.", "Without a U, r²SCAN can turn an insulating oxide or halide with moments into a metal.", "r²SCAN can give a metal moments that are too large, or that the real one lacks, and can choose the wrong order."], "caution": "Some of these results are doubtful; see the notes after them.", "values": {"band_gap_eV": 0.0, "gap_of_one_spin_eV": 3.05, "sizes_of_the_largest_moments_within_atomic_spheres_μB": {"Rh": 0.48}}, "structure": {"cell": {"a": 7.82}, "sites": [["Sr", "8c", 0.25, 0.25, 0.25], ["Rh", "4a", 0, 0, 0], ["Ti", "4b", 0.5, 0.5, 0.5], ["O", "24e", 0.2521, 0, 0]], "relaxed_in": "r²SCAN", "starting_structure": "a calculated one from the Alexandria database"}, "ground_state": {"method": "r²SCAN", "program": "dft", "energy_above_hull_meV_per_atom": 0, "band_gap_eV": 0.0, "magnetic_order": "ferromagnetic"}, "notes_on_the_results": {"notes": ["It is a half-metal in HSE06: the majority spin has a gap of 3.05 eV, with the Fermi level about 0.6 eV above the gap's lower edge.", "HSE06's state is the lower of two that were found with the d or f orbitals filled differently, by 11 meV per atom.", "In r²SCAN it is a half-metal too.", "The remaining notes are on the crystal's structure and ground state.", "The Rh ions lie on a symmetry axis and, by a rough count from the net moment, may have their d level partly filled. Uniform strains that split it led to no clearly lower state, but no run started from a Jahn–Teller distortion that alternates from ion to ion. So r²SCAN could have missed a gap that needs such a distortion, or an order of the orbitals or charges.", "The ground state leaves out spin–orbit coupling, which is strong on Rh, and can change or remove the moments, and with them the order and any gap."]}, "run_times": {"this_property": ["HSE06 single point with band energies, 2 runs (10 atoms, 5×5×5 k-mesh, bands at 6 k-points, spin-polarised): 2.2 to 2.4 min each on 16 vCPUs (AMD EPYC).", "PBEsol+U single point, 4 runs (10 atoms, 3×3×3 k-mesh, spin-polarised): 6 to 8 s each on 4 vCPUs (AMD EPYC), summing to 27 s.", "PBEsol+U search for the lowest filling of the orbitals (10 atoms, 3×3×3 k-mesh, spin-polarised, light settings): 11 s on 4 vCPUs (AMD EPYC).", "Together these used 76 vCPU-minutes."]}}